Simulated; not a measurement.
{"series": "XPS shifts: perfect cells of amorphous In–Ga–Zn oxides with Ga:Zn = 2:1", "what_changes": "In's share of the cations, and the rate of cooling where the members' names differ in it", "about": "These values are gathered from the members' own records, and the series may have further members that aren't given here. A pair of members is compared in the methods that have both. The methods disagree on it if two put it in opposite orders, each by more than any stated margin, and it's otherwise too close to tell if one is within that margin. Signs are counted likewise. A percentage is null where the mean size is within the margin. Agreement between methods doesn't show that they're right.", "quantities": [{"quantity": "the standard deviation over a film of the Ga 2p shift of an atom drawn at random, with the hole, in eV", "methods_and_checks": ["Plane-wave PAW DFT in VASP 6.6.1, with the potentials In_d, Ga_d_GW, Zn, O and H, at 450 eV, in a periodic amorphous cell of about 72 metal atoms, made self-consistent at the one k-point (¼, ¼, ¼). Each run begins with a rough one in PBEsol, which in a charged cell gives a BRMIX warning, as it starts from neutral atoms. Every run is a single point at a structure that r²SCAN relaxed in our DFT code, in a cell that a learned potential had quenched. r²SCAN and LAK are meta-GGAs, and HSE06 is a screened hybrid. A shift is a core electron's binding energy, as XPS sees it, less its element's mean in the perfect cell. An initial-state shift has no hole, and is that of the depth of r²SCAN's 1s level, for the metals too. A shift with the hole comes from the cost in total energy of taking an electron from one atom's O 1s, In 3d, Ga 2p or Zn 2p shell and out of the cell, while the valence electrons relax, without spin, and the atoms and the other core electrons are held. That cost less the 1s level's depth is set against its mean over eight O, or two atoms of that metal, drawn at random from the perfect cell, and the difference is added to the initial-state shift. So a cell's drawn atoms of one element have the same mean shift in every method, and the methods' agreement on the metals is partly by construction. The crystals were relaxed in r²SCAN in VASP, and then run likewise. In, Ga and Zn count as bonded to O within 2.65, 2.35 and 2.5 Å, and to H within 2.45, 2.2 and 2.25, and H to O within 1.3. An initial-state shift can have the wrong sign beside a defect: in our first 450 or so defects, r²SCAN's hole added 0.4 to 1.0 eV at a hydroxyl, and took 0.3 to 1.0 eV from a metal with trapped electrons, 0.2 ± 0.1 from a hydride's metal and 0.1 ± 0.2 from an O beside a vacancy. Beside a charged defect that was alone, with no free carriers, the shifts would be roughly 0.2 eV higher for each positive charge and lower for each negative one, which can be 100% of them, and that isn't added. The few drawn atoms leave the zero of the shifts with a hole unsure by about 0.04 eV, or 8% of a shift of 0.5 eV. In five defects' cells, a cutoff of 600 eV or four k-points moved r²SCAN's shifts by at most 0.01 eV, or 2% of their mean size. Between gases, such shifts were within about 5% of those of PySCF with all electrons, though each metal had only two or three gases. No larger cell was tried, and no second code has repeated a film. Against hydroxyls' measured O 1s shifts in eight crystalline hydroxides and oxyhydroxides, r²SCAN's were 14% (0.16 eV) off on average, mostly too small, which passes our bar of 25%. LAK's and HSE06's were 12% off. In amorphous InGaZnO₄, ZnGa₂O₄ and ZnAl₂O₄, seven separations of O 1s from a metal's line, less the same in that metal's own oxide, were 92% (0.23 eV) off in r²SCAN, which misses that bar, though the sources themselves scatter by 0.1 to 0.3 eV. The shifts of metal–metal bonds in GaSe and InSe had the right sign and were 33% too small, but are too few for a test. No shift at a vacancy or a hydride was checked. The methods share their atoms, so they can agree on a difference that is only the sample's scatter."], "members": [{"member": "In:Ga:Zn = 0:2:1, cooled at 10 K/ps", "note": "Over 16 values, with a standard error of about 0.04.", "r²SCAN": 0.22, "LAK": 0.22, "HSE06": 0.23}, {"member": "In:Ga:Zn = 1:2:1, cooled at 10 K/ps", "note": "Over 16 values, with a standard error of about 0.04.", "r²SCAN": 0.22, "LAK": 0.23, "HSE06": 0.22}, {"member": "In:Ga:Zn = 2:2:1, cooled at 10 K/ps", "note": "Over 16 values, with a standard error of about 0.03.", "r²SCAN": 0.18, "LAK": 0.18, "HSE06": 0.18}, {"member": "In:Ga:Zn = 3:2:1, cooled at 10 K/ps", "note": "Over 16 values, with a standard error of about 0.04.", "r²SCAN": 0.24, "LAK": 0.24, "HSE06": 0.24}], "agreement": {"margin": 0.06, "all methods": {"on_each_member's_sign": {"agree": 4, "disagree": 0}, "on_each_pair's_order": {"agree": 0, "disagree": 0, "too_close_to_tell": 6}}, "LAK against r²SCAN": {"on_each_member's_sign": {"agree": 4, "disagree": 0}, "on_each_pair's_order": {"agree": 0, "disagree": 0, "too_close_to_tell": 6}, "mean_difference": 0.0025, "mean_absolute_difference_as_percent_of_the_mean_size": 1.2, "mean_absolute_difference_in_changes_between_members_as_percent_of_their_mean_size": null}, "HSE06 against r²SCAN": {"on_each_member's_sign": {"agree": 4, "disagree": 0}, "on_each_pair's_order": {"agree": 0, "disagree": 0, "too_close_to_tell": 6}, "mean_difference": 0.0025, "mean_absolute_difference_as_percent_of_the_mean_size": 1.2, "mean_absolute_difference_in_changes_between_members_as_percent_of_their_mean_size": null}}}, {"quantity": "the standard deviation over a film of the O 1s shift of an atom drawn at random, with the hole, in eV", "methods_and_checks": ["Plane-wave PAW DFT in VASP 6.6.1, with the potentials In_d, Ga_d_GW, Zn, O and H, at 450 eV, in a periodic amorphous cell of about 72 metal atoms, made self-consistent at the one k-point (¼, ¼, ¼). Each run begins with a rough one in PBEsol, which in a charged cell gives a BRMIX warning, as it starts from neutral atoms. Every run is a single point at a structure that r²SCAN relaxed in our DFT code, in a cell that a learned potential had quenched. r²SCAN and LAK are meta-GGAs, and HSE06 is a screened hybrid. A shift is a core electron's binding energy, as XPS sees it, less its element's mean in the perfect cell. An initial-state shift has no hole, and is that of the depth of r²SCAN's 1s level, for the metals too. A shift with the hole comes from the cost in total energy of taking an electron from one atom's O 1s, In 3d, Ga 2p or Zn 2p shell and out of the cell, while the valence electrons relax, without spin, and the atoms and the other core electrons are held. That cost less the 1s level's depth is set against its mean over eight O, or two atoms of that metal, drawn at random from the perfect cell, and the difference is added to the initial-state shift. So a cell's drawn atoms of one element have the same mean shift in every method, and the methods' agreement on the metals is partly by construction. The crystals were relaxed in r²SCAN in VASP, and then run likewise. In, Ga and Zn count as bonded to O within 2.65, 2.35 and 2.5 Å, and to H within 2.45, 2.2 and 2.25, and H to O within 1.3. An initial-state shift can have the wrong sign beside a defect: in our first 450 or so defects, r²SCAN's hole added 0.4 to 1.0 eV at a hydroxyl, and took 0.3 to 1.0 eV from a metal with trapped electrons, 0.2 ± 0.1 from a hydride's metal and 0.1 ± 0.2 from an O beside a vacancy. Beside a charged defect that was alone, with no free carriers, the shifts would be roughly 0.2 eV higher for each positive charge and lower for each negative one, which can be 100% of them, and that isn't added. The few drawn atoms leave the zero of the shifts with a hole unsure by about 0.04 eV, or 8% of a shift of 0.5 eV. In five defects' cells, a cutoff of 600 eV or four k-points moved r²SCAN's shifts by at most 0.01 eV, or 2% of their mean size. Between gases, such shifts were within about 5% of those of PySCF with all electrons, though each metal had only two or three gases. No larger cell was tried, and no second code has repeated a film. Against hydroxyls' measured O 1s shifts in eight crystalline hydroxides and oxyhydroxides, r²SCAN's were 14% (0.16 eV) off on average, mostly too small, which passes our bar of 25%. LAK's and HSE06's were 12% off. In amorphous InGaZnO₄, ZnGa₂O₄ and ZnAl₂O₄, seven separations of O 1s from a metal's line, less the same in that metal's own oxide, were 92% (0.23 eV) off in r²SCAN, which misses that bar, though the sources themselves scatter by 0.1 to 0.3 eV. The shifts of metal–metal bonds in GaSe and InSe had the right sign and were 33% too small, but are too few for a test. No shift at a vacancy or a hydride was checked. The methods share their atoms, so they can agree on a difference that is only the sample's scatter."], "members": [{"member": "In:Ga:Zn = 0:2:1, cooled at 10 K/ps", "note": "Over 64 values, with a standard error of about 0.04.", "r²SCAN": 0.45, "LAK": 0.46, "HSE06": 0.47}, {"member": "In:Ga:Zn = 1:2:1, cooled at 10 K/ps", "note": "Over 64 values, with a standard error of about 0.04.", "r²SCAN": 0.43, "LAK": 0.43, "HSE06": 0.44}, {"member": "In:Ga:Zn = 2:2:1, cooled at 10 K/ps", "note": "Over 64 values, with a standard error of about 0.04.", "r²SCAN": 0.44, "LAK": 0.45, "HSE06": 0.45}, {"member": "In:Ga:Zn = 3:2:1, cooled at 10 K/ps", "note": "Over 64 values, with a standard error of about 0.03.", "r²SCAN": 0.36, "LAK": 0.36, "HSE06": 0.36}], "agreement": {"margin": 0.06, "all methods": {"on_each_member's_sign": {"agree": 4, "disagree": 0}, "on_each_pair's_order": {"agree": 3, "disagree": 0, "too_close_to_tell": 3}}, "LAK against r²SCAN": {"on_each_member's_sign": {"agree": 4, "disagree": 0}, "on_each_pair's_order": {"agree": 3, "disagree": 0, "too_close_to_tell": 3}, "mean_difference": 0.005, "mean_absolute_difference_as_percent_of_the_mean_size": 1.2, "mean_absolute_difference_in_changes_between_members_as_percent_of_their_mean_size": null}, "HSE06 against r²SCAN": {"on_each_member's_sign": {"agree": 4, "disagree": 0}, "on_each_pair's_order": {"agree": 3, "disagree": 0, "too_close_to_tell": 3}, "mean_difference": 0.01, "mean_absolute_difference_as_percent_of_the_mean_size": 2.4, "mean_absolute_difference_in_changes_between_members_as_percent_of_their_mean_size": null}}}, {"quantity": "the standard deviation over a film of the Zn 2p shift of an atom drawn at random, with the hole, in eV", "methods_and_checks": ["Plane-wave PAW DFT in VASP 6.6.1, with the potentials In_d, Ga_d_GW, Zn, O and H, at 450 eV, in a periodic amorphous cell of about 72 metal atoms, made self-consistent at the one k-point (¼, ¼, ¼). Each run begins with a rough one in PBEsol, which in a charged cell gives a BRMIX warning, as it starts from neutral atoms. Every run is a single point at a structure that r²SCAN relaxed in our DFT code, in a cell that a learned potential had quenched. r²SCAN and LAK are meta-GGAs, and HSE06 is a screened hybrid. A shift is a core electron's binding energy, as XPS sees it, less its element's mean in the perfect cell. An initial-state shift has no hole, and is that of the depth of r²SCAN's 1s level, for the metals too. A shift with the hole comes from the cost in total energy of taking an electron from one atom's O 1s, In 3d, Ga 2p or Zn 2p shell and out of the cell, while the valence electrons relax, without spin, and the atoms and the other core electrons are held. That cost less the 1s level's depth is set against its mean over eight O, or two atoms of that metal, drawn at random from the perfect cell, and the difference is added to the initial-state shift. So a cell's drawn atoms of one element have the same mean shift in every method, and the methods' agreement on the metals is partly by construction. The crystals were relaxed in r²SCAN in VASP, and then run likewise. In, Ga and Zn count as bonded to O within 2.65, 2.35 and 2.5 Å, and to H within 2.45, 2.2 and 2.25, and H to O within 1.3. An initial-state shift can have the wrong sign beside a defect: in our first 450 or so defects, r²SCAN's hole added 0.4 to 1.0 eV at a hydroxyl, and took 0.3 to 1.0 eV from a metal with trapped electrons, 0.2 ± 0.1 from a hydride's metal and 0.1 ± 0.2 from an O beside a vacancy. Beside a charged defect that was alone, with no free carriers, the shifts would be roughly 0.2 eV higher for each positive charge and lower for each negative one, which can be 100% of them, and that isn't added. The few drawn atoms leave the zero of the shifts with a hole unsure by about 0.04 eV, or 8% of a shift of 0.5 eV. In five defects' cells, a cutoff of 600 eV or four k-points moved r²SCAN's shifts by at most 0.01 eV, or 2% of their mean size. Between gases, such shifts were within about 5% of those of PySCF with all electrons, though each metal had only two or three gases. No larger cell was tried, and no second code has repeated a film. Against hydroxyls' measured O 1s shifts in eight crystalline hydroxides and oxyhydroxides, r²SCAN's were 14% (0.16 eV) off on average, mostly too small, which passes our bar of 25%. LAK's and HSE06's were 12% off. In amorphous InGaZnO₄, ZnGa₂O₄ and ZnAl₂O₄, seven separations of O 1s from a metal's line, less the same in that metal's own oxide, were 92% (0.23 eV) off in r²SCAN, which misses that bar, though the sources themselves scatter by 0.1 to 0.3 eV. The shifts of metal–metal bonds in GaSe and InSe had the right sign and were 33% too small, but are too few for a test. No shift at a vacancy or a hydride was checked. The methods share their atoms, so they can agree on a difference that is only the sample's scatter."], "members": [{"member": "In:Ga:Zn = 0:2:1, cooled at 10 K/ps", "note": "Over 16 values, with a standard error of about 0.04.", "r²SCAN": 0.21, "LAK": 0.21, "HSE06": 0.21}, {"member": "In:Ga:Zn = 1:2:1, cooled at 10 K/ps", "note": "Over 16 values, with a standard error of about 0.05.", "r²SCAN": 0.28, "LAK": 0.29, "HSE06": 0.29}, {"member": "In:Ga:Zn = 2:2:1, cooled at 10 K/ps", "note": "Over 16 values, with a standard error of about 0.04.", "r²SCAN": 0.23, "LAK": 0.23, "HSE06": 0.23}, {"member": "In:Ga:Zn = 3:2:1, cooled at 10 K/ps", "note": "Over 16 values, with a standard error of about 0.04.", "r²SCAN": 0.21, "LAK": 0.22, "HSE06": 0.21}], "agreement": {"margin": 0.07, "all methods": {"on_each_member's_sign": {"agree": 4, "disagree": 0}, "on_each_pair's_order": {"agree": 0, "disagree": 0, "too_close_to_tell": 6}}, "LAK against r²SCAN": {"on_each_member's_sign": {"agree": 4, "disagree": 0}, "on_each_pair's_order": {"agree": 0, "disagree": 0, "too_close_to_tell": 6}, "mean_difference": 0.005, "mean_absolute_difference_as_percent_of_the_mean_size": 2.2, "mean_absolute_difference_in_changes_between_members_as_percent_of_their_mean_size": null}, "HSE06 against r²SCAN": {"on_each_member's_sign": {"agree": 4, "disagree": 0}, "on_each_pair's_order": {"agree": 0, "disagree": 0, "too_close_to_tell": 6}, "mean_difference": 0.0025, "mean_absolute_difference_as_percent_of_the_mean_size": 1.1, "mean_absolute_difference_in_changes_between_members_as_percent_of_their_mean_size": null}}}, {"quantity": "the mean over a film of the binding energy of O 1s less Ga 2p's, less the same in crystalline β-Ga₂O₃, in eV", "methods_and_checks": ["Plane-wave PAW DFT in VASP 6.6.1, with the potentials In_d, Ga_d_GW, Zn, O and H, at 450 eV, in a periodic amorphous cell of about 72 metal atoms, made self-consistent at the one k-point (¼, ¼, ¼). Each run begins with a rough one in PBEsol, which in a charged cell gives a BRMIX warning, as it starts from neutral atoms. Every run is a single point at a structure that r²SCAN relaxed in our DFT code, in a cell that a learned potential had quenched. r²SCAN and LAK are meta-GGAs, and HSE06 is a screened hybrid. A shift is a core electron's binding energy, as XPS sees it, less its element's mean in the perfect cell. An initial-state shift has no hole, and is that of the depth of r²SCAN's 1s level, for the metals too. A shift with the hole comes from the cost in total energy of taking an electron from one atom's O 1s, In 3d, Ga 2p or Zn 2p shell and out of the cell, while the valence electrons relax, without spin, and the atoms and the other core electrons are held. That cost less the 1s level's depth is set against its mean over eight O, or two atoms of that metal, drawn at random from the perfect cell, and the difference is added to the initial-state shift. So a cell's drawn atoms of one element have the same mean shift in every method, and the methods' agreement on the metals is partly by construction. The crystals were relaxed in r²SCAN in VASP, and then run likewise. In, Ga and Zn count as bonded to O within 2.65, 2.35 and 2.5 Å, and to H within 2.45, 2.2 and 2.25, and H to O within 1.3. An initial-state shift can have the wrong sign beside a defect: in our first 450 or so defects, r²SCAN's hole added 0.4 to 1.0 eV at a hydroxyl, and took 0.3 to 1.0 eV from a metal with trapped electrons, 0.2 ± 0.1 from a hydride's metal and 0.1 ± 0.2 from an O beside a vacancy. Beside a charged defect that was alone, with no free carriers, the shifts would be roughly 0.2 eV higher for each positive charge and lower for each negative one, which can be 100% of them, and that isn't added. The few drawn atoms leave the zero of the shifts with a hole unsure by about 0.04 eV, or 8% of a shift of 0.5 eV. In five defects' cells, a cutoff of 600 eV or four k-points moved r²SCAN's shifts by at most 0.01 eV, or 2% of their mean size. Between gases, such shifts were within about 5% of those of PySCF with all electrons, though each metal had only two or three gases. No larger cell was tried, and no second code has repeated a film. Against hydroxyls' measured O 1s shifts in eight crystalline hydroxides and oxyhydroxides, r²SCAN's were 14% (0.16 eV) off on average, mostly too small, which passes our bar of 25%. LAK's and HSE06's were 12% off. In amorphous InGaZnO₄, ZnGa₂O₄ and ZnAl₂O₄, seven separations of O 1s from a metal's line, less the same in that metal's own oxide, were 92% (0.23 eV) off in r²SCAN, which misses that bar, though the sources themselves scatter by 0.1 to 0.3 eV. The shifts of metal–metal bonds in GaSe and InSe had the right sign and were 33% too small, but are too few for a test. No shift at a vacancy or a hydride was checked. The methods share their atoms, so they can agree on a difference that is only the sample's scatter."], "members": [{"member": "In:Ga:Zn = 0:2:1, cooled at 10 K/ps", "note": "Over 8 values, with a standard error of about 0.01.", "r²SCAN": -0.09, "LAK": -0.06, "HSE06": -0.1}, {"member": "In:Ga:Zn = 1:2:1, cooled at 10 K/ps", "note": "Over 8 values, with a standard error of about 0.01.", "r²SCAN": -0.23, "LAK": -0.22, "HSE06": -0.24}, {"member": "In:Ga:Zn = 2:2:1, cooled at 10 K/ps", "note": "Over 8 values, with a standard error of about 0.02.", "r²SCAN": -0.31, "LAK": -0.28, "HSE06": -0.31}, {"member": "In:Ga:Zn = 3:2:1, cooled at 10 K/ps", "note": "Over 8 values, with a standard error of about 0.02.", "r²SCAN": -0.36, "LAK": -0.34, "HSE06": -0.36}], "agreement": {"margin": 0.03, "all methods": {"on_each_member's_sign": {"agree": 4, "disagree": 0}, "on_each_pair's_order": {"agree": 6, "disagree": 0}}, "LAK against r²SCAN": {"on_each_member's_sign": {"agree": 4, "disagree": 0}, "on_each_pair's_order": {"agree": 6, "disagree": 0}, "mean_difference": 0.0225, "mean_absolute_difference_as_percent_of_the_mean_size": 9.1, "mean_absolute_difference_in_changes_between_members_as_percent_of_their_mean_size": 7.9}, "HSE06 against r²SCAN": {"on_each_member's_sign": {"agree": 4, "disagree": 0}, "on_each_pair's_order": {"agree": 6, "disagree": 0}, "mean_difference": -0.005, "mean_absolute_difference_as_percent_of_the_mean_size": 2.0, "mean_absolute_difference_in_changes_between_members_as_percent_of_their_mean_size": 4.5}}}, {"quantity": "the mean over a film of the binding energy of O 1s less Zn 2p's, less the same in crystalline ZnO, in eV", "methods_and_checks": ["Plane-wave PAW DFT in VASP 6.6.1, with the potentials In_d, Ga_d_GW, Zn, O and H, at 450 eV, in a periodic amorphous cell of about 72 metal atoms, made self-consistent at the one k-point (¼, ¼, ¼). Each run begins with a rough one in PBEsol, which in a charged cell gives a BRMIX warning, as it starts from neutral atoms. Every run is a single point at a structure that r²SCAN relaxed in our DFT code, in a cell that a learned potential had quenched. r²SCAN and LAK are meta-GGAs, and HSE06 is a screened hybrid. A shift is a core electron's binding energy, as XPS sees it, less its element's mean in the perfect cell. An initial-state shift has no hole, and is that of the depth of r²SCAN's 1s level, for the metals too. A shift with the hole comes from the cost in total energy of taking an electron from one atom's O 1s, In 3d, Ga 2p or Zn 2p shell and out of the cell, while the valence electrons relax, without spin, and the atoms and the other core electrons are held. That cost less the 1s level's depth is set against its mean over eight O, or two atoms of that metal, drawn at random from the perfect cell, and the difference is added to the initial-state shift. So a cell's drawn atoms of one element have the same mean shift in every method, and the methods' agreement on the metals is partly by construction. The crystals were relaxed in r²SCAN in VASP, and then run likewise. In, Ga and Zn count as bonded to O within 2.65, 2.35 and 2.5 Å, and to H within 2.45, 2.2 and 2.25, and H to O within 1.3. An initial-state shift can have the wrong sign beside a defect: in our first 450 or so defects, r²SCAN's hole added 0.4 to 1.0 eV at a hydroxyl, and took 0.3 to 1.0 eV from a metal with trapped electrons, 0.2 ± 0.1 from a hydride's metal and 0.1 ± 0.2 from an O beside a vacancy. Beside a charged defect that was alone, with no free carriers, the shifts would be roughly 0.2 eV higher for each positive charge and lower for each negative one, which can be 100% of them, and that isn't added. The few drawn atoms leave the zero of the shifts with a hole unsure by about 0.04 eV, or 8% of a shift of 0.5 eV. In five defects' cells, a cutoff of 600 eV or four k-points moved r²SCAN's shifts by at most 0.01 eV, or 2% of their mean size. Between gases, such shifts were within about 5% of those of PySCF with all electrons, though each metal had only two or three gases. No larger cell was tried, and no second code has repeated a film. Against hydroxyls' measured O 1s shifts in eight crystalline hydroxides and oxyhydroxides, r²SCAN's were 14% (0.16 eV) off on average, mostly too small, which passes our bar of 25%. LAK's and HSE06's were 12% off. In amorphous InGaZnO₄, ZnGa₂O₄ and ZnAl₂O₄, seven separations of O 1s from a metal's line, less the same in that metal's own oxide, were 92% (0.23 eV) off in r²SCAN, which misses that bar, though the sources themselves scatter by 0.1 to 0.3 eV. The shifts of metal–metal bonds in GaSe and InSe had the right sign and were 33% too small, but are too few for a test. No shift at a vacancy or a hydride was checked. The methods share their atoms, so they can agree on a difference that is only the sample's scatter."], "members": [{"member": "In:Ga:Zn = 0:2:1, cooled at 10 K/ps", "note": "Over 8 values, with a standard error of about 0.03.", "r²SCAN": -0.05, "LAK": -0.02, "HSE06": -0.02}, {"member": "In:Ga:Zn = 1:2:1, cooled at 10 K/ps", "note": "Over 8 values, with a standard error of about 0.02.", "r²SCAN": -0.27, "LAK": -0.24, "HSE06": -0.23}, {"member": "In:Ga:Zn = 2:2:1, cooled at 10 K/ps", "note": "Over 8 values, with a standard error of about 0.04.", "r²SCAN": -0.32, "LAK": -0.3, "HSE06": -0.27}, {"member": "In:Ga:Zn = 3:2:1, cooled at 10 K/ps", "note": "Over 8 values, with a standard error of about 0.02.", "r²SCAN": -0.34, "LAK": -0.33, "HSE06": -0.3}], "agreement": {"margin": 0.05, "all methods": {"on_each_member's_sign": {"agree": 3, "disagree": 0, "too_close_to_tell": 1}, "on_each_pair's_order": {"agree": 4, "disagree": 0, "too_close_to_tell": 2}}, "LAK against r²SCAN": {"on_each_member's_sign": {"agree": 3, "disagree": 0, "too_close_to_tell": 1}, "on_each_pair's_order": {"agree": 4, "disagree": 0, "too_close_to_tell": 2}, "mean_difference": 0.0225, "mean_absolute_difference_as_percent_of_the_mean_size": 9.2, "mean_absolute_difference_in_changes_between_members_as_percent_of_their_mean_size": 7.6}, "HSE06 against r²SCAN": {"on_each_member's_sign": {"agree": 3, "disagree": 0, "too_close_to_tell": 1}, "on_each_pair's_order": {"agree": 4, "disagree": 0, "too_close_to_tell": 2}, "mean_difference": 0.04, "mean_absolute_difference_as_percent_of_the_mean_size": 16.3, "mean_absolute_difference_in_changes_between_members_as_percent_of_their_mean_size": 6.5}}}, {"quantity": "the standard deviation over a film of the In 3d shift of an atom drawn at random, with the hole, in eV", "methods_and_checks": ["Plane-wave PAW DFT in VASP 6.6.1, with the potentials In_d, Ga_d_GW, Zn, O and H, at 450 eV, in a periodic amorphous cell of about 72 metal atoms, made self-consistent at the one k-point (¼, ¼, ¼). Each run begins with a rough one in PBEsol, which in a charged cell gives a BRMIX warning, as it starts from neutral atoms. Every run is a single point at a structure that r²SCAN relaxed in our DFT code, in a cell that a learned potential had quenched. r²SCAN and LAK are meta-GGAs, and HSE06 is a screened hybrid. A shift is a core electron's binding energy, as XPS sees it, less its element's mean in the perfect cell. An initial-state shift has no hole, and is that of the depth of r²SCAN's 1s level, for the metals too. A shift with the hole comes from the cost in total energy of taking an electron from one atom's O 1s, In 3d, Ga 2p or Zn 2p shell and out of the cell, while the valence electrons relax, without spin, and the atoms and the other core electrons are held. That cost less the 1s level's depth is set against its mean over eight O, or two atoms of that metal, drawn at random from the perfect cell, and the difference is added to the initial-state shift. So a cell's drawn atoms of one element have the same mean shift in every method, and the methods' agreement on the metals is partly by construction. The crystals were relaxed in r²SCAN in VASP, and then run likewise. In, Ga and Zn count as bonded to O within 2.65, 2.35 and 2.5 Å, and to H within 2.45, 2.2 and 2.25, and H to O within 1.3. An initial-state shift can have the wrong sign beside a defect: in our first 450 or so defects, r²SCAN's hole added 0.4 to 1.0 eV at a hydroxyl, and took 0.3 to 1.0 eV from a metal with trapped electrons, 0.2 ± 0.1 from a hydride's metal and 0.1 ± 0.2 from an O beside a vacancy. Beside a charged defect that was alone, with no free carriers, the shifts would be roughly 0.2 eV higher for each positive charge and lower for each negative one, which can be 100% of them, and that isn't added. The few drawn atoms leave the zero of the shifts with a hole unsure by about 0.04 eV, or 8% of a shift of 0.5 eV. In five defects' cells, a cutoff of 600 eV or four k-points moved r²SCAN's shifts by at most 0.01 eV, or 2% of their mean size. Between gases, such shifts were within about 5% of those of PySCF with all electrons, though each metal had only two or three gases. No larger cell was tried, and no second code has repeated a film. Against hydroxyls' measured O 1s shifts in eight crystalline hydroxides and oxyhydroxides, r²SCAN's were 14% (0.16 eV) off on average, mostly too small, which passes our bar of 25%. LAK's and HSE06's were 12% off. In amorphous InGaZnO₄, ZnGa₂O₄ and ZnAl₂O₄, seven separations of O 1s from a metal's line, less the same in that metal's own oxide, were 92% (0.23 eV) off in r²SCAN, which misses that bar, though the sources themselves scatter by 0.1 to 0.3 eV. The shifts of metal–metal bonds in GaSe and InSe had the right sign and were 33% too small, but are too few for a test. No shift at a vacancy or a hydride was checked. The methods share their atoms, so they can agree on a difference that is only the sample's scatter."], "members": [{"member": "In:Ga:Zn = 1:2:1, cooled at 10 K/ps", "note": "Over 16 values, with a standard error of about 0.06.", "r²SCAN": 0.34, "LAK": 0.36, "HSE06": 0.36}, {"member": "In:Ga:Zn = 2:2:1, cooled at 10 K/ps", "note": "Over 16 values, with a standard error of about 0.05.", "r²SCAN": 0.27, "LAK": 0.28, "HSE06": 0.29}, {"member": "In:Ga:Zn = 3:2:1, cooled at 10 K/ps", "note": "Over 16 values, with a standard error of about 0.04.", "r²SCAN": 0.24, "LAK": 0.25, "HSE06": 0.25}], "agreement": {"margin": 0.09, "all methods": {"on_each_member's_sign": {"agree": 3, "disagree": 0}, "on_each_pair's_order": {"agree": 1, "disagree": 0, "too_close_to_tell": 2}}, "LAK against r²SCAN": {"on_each_member's_sign": {"agree": 3, "disagree": 0}, "on_each_pair's_order": {"agree": 1, "disagree": 0, "too_close_to_tell": 2}, "mean_difference": 0.0133, "mean_absolute_difference_as_percent_of_the_mean_size": 4.7, "mean_absolute_difference_in_changes_between_members_as_percent_of_their_mean_size": null}, "HSE06 against r²SCAN": {"on_each_member's_sign": {"agree": 3, "disagree": 0}, "on_each_pair's_order": {"agree": 1, "disagree": 0, "too_close_to_tell": 2}, "mean_difference": 0.0167, "mean_absolute_difference_as_percent_of_the_mean_size": 5.9, "mean_absolute_difference_in_changes_between_members_as_percent_of_their_mean_size": null}}}, {"quantity": "the mean over a film of the binding energy of O 1s less In 3d's, less the same in crystalline In₂O₃, in eV", "methods_and_checks": ["Plane-wave PAW DFT in VASP 6.6.1, with the potentials In_d, Ga_d_GW, Zn, O and H, at 450 eV, in a periodic amorphous cell of about 72 metal atoms, made self-consistent at the one k-point (¼, ¼, ¼). Each run begins with a rough one in PBEsol, which in a charged cell gives a BRMIX warning, as it starts from neutral atoms. Every run is a single point at a structure that r²SCAN relaxed in our DFT code, in a cell that a learned potential had quenched. r²SCAN and LAK are meta-GGAs, and HSE06 is a screened hybrid. A shift is a core electron's binding energy, as XPS sees it, less its element's mean in the perfect cell. An initial-state shift has no hole, and is that of the depth of r²SCAN's 1s level, for the metals too. A shift with the hole comes from the cost in total energy of taking an electron from one atom's O 1s, In 3d, Ga 2p or Zn 2p shell and out of the cell, while the valence electrons relax, without spin, and the atoms and the other core electrons are held. That cost less the 1s level's depth is set against its mean over eight O, or two atoms of that metal, drawn at random from the perfect cell, and the difference is added to the initial-state shift. So a cell's drawn atoms of one element have the same mean shift in every method, and the methods' agreement on the metals is partly by construction. The crystals were relaxed in r²SCAN in VASP, and then run likewise. In, Ga and Zn count as bonded to O within 2.65, 2.35 and 2.5 Å, and to H within 2.45, 2.2 and 2.25, and H to O within 1.3. An initial-state shift can have the wrong sign beside a defect: in our first 450 or so defects, r²SCAN's hole added 0.4 to 1.0 eV at a hydroxyl, and took 0.3 to 1.0 eV from a metal with trapped electrons, 0.2 ± 0.1 from a hydride's metal and 0.1 ± 0.2 from an O beside a vacancy. Beside a charged defect that was alone, with no free carriers, the shifts would be roughly 0.2 eV higher for each positive charge and lower for each negative one, which can be 100% of them, and that isn't added. The few drawn atoms leave the zero of the shifts with a hole unsure by about 0.04 eV, or 8% of a shift of 0.5 eV. In five defects' cells, a cutoff of 600 eV or four k-points moved r²SCAN's shifts by at most 0.01 eV, or 2% of their mean size. Between gases, such shifts were within about 5% of those of PySCF with all electrons, though each metal had only two or three gases. No larger cell was tried, and no second code has repeated a film. Against hydroxyls' measured O 1s shifts in eight crystalline hydroxides and oxyhydroxides, r²SCAN's were 14% (0.16 eV) off on average, mostly too small, which passes our bar of 25%. LAK's and HSE06's were 12% off. In amorphous InGaZnO₄, ZnGa₂O₄ and ZnAl₂O₄, seven separations of O 1s from a metal's line, less the same in that metal's own oxide, were 92% (0.23 eV) off in r²SCAN, which misses that bar, though the sources themselves scatter by 0.1 to 0.3 eV. The shifts of metal–metal bonds in GaSe and InSe had the right sign and were 33% too small, but are too few for a test. No shift at a vacancy or a hydride was checked. The methods share their atoms, so they can agree on a difference that is only the sample's scatter."], "members": [{"member": "In:Ga:Zn = 1:2:1, cooled at 10 K/ps", "note": "Over 8 values, with a standard error of about 0.03.", "r²SCAN": 0.21, "LAK": 0.2, "HSE06": 0.18}, {"member": "In:Ga:Zn = 2:2:1, cooled at 10 K/ps", "note": "Over 8 values, with a standard error of about 0.02.", "r²SCAN": 0.08, "LAK": 0.08, "HSE06": 0.06}, {"member": "In:Ga:Zn = 3:2:1, cooled at 10 K/ps", "note": "Over 8 values, with a standard error of about 0.02.", "r²SCAN": 0.09, "LAK": 0.09, "HSE06": 0.06}], "agreement": {"margin": 0.04, "all methods": {"on_each_member's_sign": {"agree": 3, "disagree": 0}, "on_each_pair's_order": {"agree": 2, "disagree": 0, "too_close_to_tell": 1}}, "LAK against r²SCAN": {"on_each_member's_sign": {"agree": 3, "disagree": 0}, "on_each_pair's_order": {"agree": 2, "disagree": 0, "too_close_to_tell": 1}, "mean_difference": -0.00333, "mean_absolute_difference_as_percent_of_the_mean_size": 2.6, "mean_absolute_difference_in_changes_between_members_as_percent_of_their_mean_size": 7.7}, "HSE06 against r²SCAN": {"on_each_member's_sign": {"agree": 3, "disagree": 0}, "on_each_pair's_order": {"agree": 2, "disagree": 0, "too_close_to_tell": 1}, "mean_difference": -0.0267, "mean_absolute_difference_as_percent_of_the_mean_size": 21.1, "mean_absolute_difference_in_changes_between_members_as_percent_of_their_mean_size": 7.7}}}]}